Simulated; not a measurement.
{"formula": "Tl4Bi3InS8", "space_group": "R-3m", "property": "electric field gradients and quadrupole couplings", "method": {"name": "r²SCAN+rVV10", "program": "dft", "known_error": "In our tests on 74 crystals, 83 quadrupole couplings of various elements lay typically 10% from the measured ones, and within 25% four times in five, though small ones can be far off."}, "notes": ["The gradients are for atoms at rest. Vzz is the tensor's principal value of largest size. A coupling is the size of eQVzz/h, for the isotope's tabulated quadrupole moment Q (Stone, IAEA, INDC(NDS)-0833, 2021, and for Bi arXiv:2503.19488). A site's number counts its element's sites in the structure's order. The gradients are calculated with harder PAW data than usual, which can change the gradients at elements other than Bi by about a tenth.", "Spin–orbit coupling is left out, which can move the gradients at and beside Tl, Bi and In. In our tests it moved some heavy elements' by next to nothing, and Bi's in Bi₂Se₃ by over half.", "The remaining notes are on the crystal's structure and ground state.", "The ground state's two gaps alone don't show whether spin–orbit coupling has inverted the bands.", "Without spin–orbit coupling, the gap in r²SCAN+rVV10 of a compound of Pb, Bi or Po can be far wider than the real one, as it is in PbTe and Bi₂Te₃.", "With spin–orbit coupling a gap in r²SCAN+rVV10 is usually too narrow, unless the bands are inverted, so it needn't be nearer the real one than the gap without."], "values": {"sites": {"Tl1": {"Vzz_1e21_V_per_m2": -6.09, "asymmetry": 0.0}, "Tl2": {"Vzz_1e21_V_per_m2": -8.12, "asymmetry": 0.15}, "Bi": {"Vzz_1e21_V_per_m2": 2.88, "asymmetry": 0.17, "Vzz_axis": "along c", "isotope": "209Bi", "quadrupole_coupling_size_MHz": 29.4, "highest_NQR_line_MHz": 4.88}, "In": {"Vzz_1e21_V_per_m2": 1.39, "asymmetry": 0.0, "isotope": "115In", "quadrupole_coupling_size_MHz": 25.9, "highest_NQR_line_MHz": 4.32}, "S1": {"Vzz_1e21_V_per_m2": 0.22, "asymmetry": 0.0, "isotope": "33S", "quadrupole_coupling_size_MHz": 0.362, "highest_NQR_line_MHz": 0.181}, "S2": {"Vzz_1e21_V_per_m2": 1.85, "asymmetry": 0.36, "isotope": "33S", "quadrupole_coupling_size_MHz": 3.11, "highest_NQR_line_MHz": 1.59}}}, "structure": {"cell": {"a": 8.076, "c": 22.143}, "sites": [["Tl", "3a", 0, 0, 0], ["Tl", "9e", 0.5, 0, 0], ["Bi", "9d", 0.5, 0, 0.5], ["In", "3b", 0, 0, 0.5], ["S", "6c", 0, 0, 0.2383], ["S", "18h", 0.1589, 0.8411, 0.5684]], "relaxed_in": "r²SCAN+rVV10", "starting_structure": "a calculated one from the Alexandria database"}, "ground_state": {"method": "r²SCAN+rVV10", "program": "dft", "energy_above_hull_meV_per_atom": 12, "magnetic_order": "none"}, "notes_on_the_results": {"notes": ["By Löwdin's projections, Bi's p orbital along the axis of Vzz holds 0.71 electrons, and the two across it 0.73 each on average. These counts move charge from anions to cations, so they compare only between sites with like neighbours, and to about 0.03 electron. In our tests an imbalance of under 0.2 electron followed the gradient poorly."]}, "run_times": {"this_property": ["r²SCAN+rVV10 single point with electric field gradients (16 atoms, 100 k-points, 800 eV cutoff): 1.7 min on 4 vCPUs (Intel Xeon).", "r²SCAN+rVV10 single point (16 atoms, 100 k-points): 46 s on 4 vCPUs (Intel Xeon).", "Together these used 9.9 vCPU-minutes."]}}